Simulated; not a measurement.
{"formula": "K2PmYO4", "space_group": "P2/m", "property": "refractive index and optical absorption", "method": {"name": "r²SCAN by independent particles, moved to HSE06's gap, without excitons, local fields, phonons or spin–orbit coupling", "program": "our DFT code", "known_error": "We have no test with 4f electrons held in the core, and in our tests on 54 other crystals with direct gaps over 1.2 eV, it missed the refractive index measured below the gap by 3% on average."}, "notes": ["The 4f electrons of Pm are held in the core, so every transition from or to them is missing, and the real crystal can absorb light below these onsets.", "The remaining notes are on the crystal's structure and ground state.", "Pm is calculated as trivalent, with its 4f electrons held in the core, so their moment and levels are left out. Its PAW file is pslibrary's, regenerated with an added f projector that was set by agreement with VASP.", "The gap in r²SCAN is usually too narrow, but the 4f levels that are left out, above all Pr's and Tb's, can really lie inside a wide gap, and make the real one narrower still."], "values": {"refractive_index_at_long_wavelengths": 1.81, "electronic_permittivity": 3.29, "refractive_index_at_589_nm": 1.84, "refractive_index_at_589_nm_by_polarisation": {"perpendicular to the ab plane": 1.79, "along b": 1.87, "along a": 1.87}, "birefringence_at_long_wavelengths": 0.08, "birefringence_at_589_nm": 0.086, "abbe_number": 40, "onset_of_direct_absorption_at_1_per_μm_eV": 5.45, "onset_above_band_gap_eV": 0.13, "onset_of_direct_absorption_at_10_per_μm_eV": 5.73, "direct_absorption_at_589_nm_per_μm": 0, "efficiency_of_an_ideal_solar_cell_0.5_μm_thick_by_direct_absorption_percent": 0.0}, "structure": {"cell": {"a": 6.106, "b": 3.523, "c": 6.54, "beta": 108.12}, "sites": [["K", "1a", 0, 0, 0], ["K", "1e", 0.5, 0.5, 0], ["Pm", "1f", 0, 0.5, 0.5], ["Y", "1g", 0.5, 0, 0.5], ["O", "2m", 0.238, 0, 0.6901], ["O", "2n", 0.2779, 0.5, 0.3121]], "relaxed_in": "r²SCAN", "starting_structure": "a calculated one from the Alexandria database"}, "ground_state": {"method": "r²SCAN", "program": "our DFT code", "energy_above_hull_meV_per_atom": 7, "magnetic_order_without_4f_moments": "none"}, "notes_on_the_results": {"notes": ["Every transition is moved up by 1.05 eV, which makes the least direct gap 5.35 eV, as in HSE06. The band gap in HSE06 is 5.32 eV, and without phonons nothing is absorbed between the two.", "The transition across r²SCAN's least direct gap, at Γ, is weak: its Kane energy 2|p|²/m is 0.21 eV, as a mean over polarisations. That is summed over the 2 transitions within about 0.03 eV of the lowest. The first transition at that point whose mean Kane energy is 1 eV or more lies 0.23 eV higher.", "The polarisations' onsets lie close together: their spread, from where one reaches 1 per μm to where all do, is 0.06 eV.", "Up to 12 eV, the mean ε₂, smoothed by 0.1 eV, has peaks of 4.3 at 10.7 eV and 4.3 at 11.4 eV.", "The onsets share the error of HSE06's gap. In our tests on crystals other than halides to which it gave 4 to 6 eV, HSE06 missed 14 measured band gaps by 0.4 eV on average, nearly always too narrow, and 28 edges of absorption by as much, either way."]}, "run_times": {"this_property": ["Our DFT code, HSE06 single point with band energies (8 atoms, 48 k-points, bands at 4 k-points): 45 s on 16 vCPUs (Intel Xeon).", "Our DFT code, r²SCAN single point with independent-particle optics (8 atoms, 120 k-points, 60-point k-mesh for the optics, 70 bands, k·p interpolation between the k-points): 53 s on 4 vCPUs (Intel Xeon).", "Our DFT code, r²SCAN single point with independent-particle optics (8 atoms, 120 k-points, 1 k-point for the optics, 26 empty bands): 20 s on 4 vCPUs (Intel Xeon).", "Together these used 17 vCPU-minutes."]}}